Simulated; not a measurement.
{"formula": "LaCuMg2S4", "space_group": "Cmcm", "property": "orbital make-up of the electronic states", "method": {"name": "r²SCAN, with Löwdin's projections of the states", "program": "our DFT code", "known_error": "In our tests on 61 crystals, our DFT code and VASP agreed within 0.05 eV on a centre and 1 point on a share nine times in ten, but another choice of orbitals often changes a share by 10 to 60% of itself, and typically moves a centre by 0.1 eV, or by 0.3 for an early metal's d and 0.7 for a metal's p."}, "notes": ["Our DFT code projects the states on free atoms' orbitals, made orthogonal by Löwdin's method, and our own script averages over energy, so counts and shares are approximate.", "A shell's centre is the mean energy of the middle 80% of its filled states, over all its element's atoms, and its marks are the means around their 10% and 90% points. Its count includes its share of the bonds, so a formally empty shell has one too.", "Energies are from the valence-band top, and states are counted down to −12 eV, or −17 for La 5d and S 3p. A shell may have gaps between its marks, so its centre is a mean and needn't be a level. Weight in a distant band can pull a mark far out, and the centre too.", "The shares of the highest filled and the lowest empty state are means over any states that are degenerate with them. Those within 0.3 eV can differ, since a flatter band nearby can outweigh that state.", "The rest of the states lies in shells that aren't named, such as most elements' outer s, or in no orbital, as between the atoms. Most metals' empty p shells aren't projected on, so their neighbours' counts and shares take in part of that weight.", "The d shell of La is wide enough to take in part of the neighbours' states, so its weight in the filled states can be too high.", "The f shell of La is empty in the free atom, so its count is mixed in from other states, and its weight in the filled states depends much on the projection.", "r²SCAN puts the empty f levels of La too low, so their share of the lowest empty states can be too high.", "The remaining notes are on the crystal's structure and ground state.", "r²SCAN puts Cu's and Ag's filled d levels too high, so such a compound's gap is typically 0.6 to 1.1 eV too narrow, and can close."], "values": {"filled_shells": {"La 5d": {"electrons_per_atom": 1.8, "centre_eV": null, "lower_mark_eV": null, "upper_mark_eV": -1.2}, "La 4f": {"electrons_per_atom": 0.2, "centre_eV": -1.92, "lower_mark_eV": -4.4, "upper_mark_eV": -0.5}, "Cu 3d": {"electrons_per_atom": 9.7, "centre_eV": -2.02, "lower_mark_eV": -4.0, "upper_mark_eV": -0.7}, "S 3p": {"electrons_per_atom": 5.1, "centre_eV": -2.99, "lower_mark_eV": -5.0, "upper_mark_eV": -1.0}}, "shares_within_0.3_eV_of_the_valence_band_top_percent": {"S 3p": 57, "Cu 3d": 36, "La 5d": 2, "La 4f": 2, "the rest": 3}, "shares_within_0.3_eV_of_the_conduction_band_bottom_percent": {"La 5d": 62, "S 3p": 12, "Cu 3d": 6, "La 4f": 4, "the rest": 15}, "shares_of_the_highest_filled_state_percent": {"S 3p": 58, "Cu 3d": 36, "La 4f": 3, "La 5d": 1, "the rest": 1}, "shares_of_the_lowest_empty_state_percent": {"La 5d": 65, "S 3p": 9, "Cu 3d": 7, "La 4f": 1, "the rest": 18}}, "structure": {"cell": {"a": 3.838, "b": 12.507, "c": 12.87}, "sites": [["La", "4c", 0, 0.1185, 0.25], ["Cu", "4c", 0, 0.8494, 0.25], ["Mg", "8f", 0, 0.3734, 0.0553], ["S", "4a", 0, 0, 0], ["S", "4c", 0, 0.4465, 0.25], ["S", "8f", 0, 0.271, 0.6143]], "relaxed_in": "r²SCAN", "starting_structure": "a calculated one from the Alexandria database"}, "ground_state": {"method": "r²SCAN", "program": "our DFT code", "energy_above_hull_meV_per_atom": 48, "magnetic_order": "none"}, "notes_on_the_results": {"notes": ["Part of La 5d lies far down, among the s bands, which pull its lower mark down to −12.7 eV, and can pull its centre too, which comes out at −4.11 eV, so neither is given as a value."]}, "run_times": {"this_property": ["Our DFT code, r²SCAN single point with density of states (16 atoms, 147 k-points, 1,125-point k-mesh for the density of states): 31 s on 16 vCPUs (AMD EPYC)."]}}